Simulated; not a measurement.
{"formula": "ZnGeAs2", "space_group": "R3m", "property": "electric field gradients and quadrupole couplings", "method": {"name": "r²SCAN", "program": "dft", "known_error": "In our tests on 74 crystals, 83 quadrupole couplings of various elements lay typically 10% from the measured ones, and within 25% four times in five, though small ones can be far off."}, "notes": ["The gradients are for atoms at rest. Vzz is the tensor's principal value of largest size. A coupling is the size of eQVzz/h, for the isotope's tabulated quadrupole moment Q (Stone, IAEA, INDC(NDS)-0833, 2021). A site's number counts its element's sites in the structure's order."], "caution": "Some of these results are doubtful; see the notes after them.", "values": {"sites": {"Zn": {"Vzz_1e21_V_per_m2": 6.62, "asymmetry": 0.0, "isotope": "67Zn", "quadrupole_coupling_size_MHz": 19.5, "highest_NQR_line_MHz": 5.85}, "Ge": {"Vzz_1e21_V_per_m2": -7.72, "asymmetry": 0.0, "isotope": "73Ge", "quadrupole_coupling_size_MHz": 36.6, "highest_NQR_line_MHz": 6.1}, "As1": {"Vzz_1e21_V_per_m2": 22.7, "asymmetry": 0.0, "Vzz_axis": "along c (towards a neighbouring Ge)", "isotope": "75As", "quadrupole_coupling_size_MHz": 170, "highest_NQR_line_MHz": 85.2}, "As2": {"Vzz_1e21_V_per_m2": -15.0, "asymmetry": 0.0, "Vzz_axis": "along c (towards a neighbouring Zn)", "isotope": "75As", "quadrupole_coupling_size_MHz": 113, "highest_NQR_line_MHz": 56.4}}}, "structure": {"cell": {"a": 4.02, "c": 19.518}, "sites": [["Zn", "3a", 0, 0, 0], ["Ge", "3a", 0, 0, 0.4839], ["As", "3a", 0, 0, 0.362], ["As", "3a", 0, 0, 0.8699]], "relaxed_in": "r²SCAN", "starting_structure": "a calculated one from the Materials Project"}, "ground_state": {"method": "r²SCAN", "program": "dft", "energy_above_hull_meV_per_atom": 72, "magnetic_order": "none"}, "notes_on_the_results": {"notes": ["By Löwdin's projections, As1's p orbital along the axis of Vzz holds 1.09 electrons, and the two across it 1.56 each on average; As2's p orbital along the axis of Vzz holds 1.41 electrons, and the two across it 1.08 each on average. These counts move charge from anions to cations, so they compare only between sites with like neighbours, and to about 0.03 electron. In our tests such counts followed large changes of a gradient, but not always those of about 10%.", "At Zn and Ge, a coarser mesh of k-points may change the gradient by up to a quarter, or by 0.04 × 10²¹ V/m² where it is small.", "The remaining notes are on the crystal's structure and ground state.", "The crystal lies 72 meV per atom above another structure of this formula, a measured one (COD 2310650) in space group I-42d."]}, "run_times": {"this_property": ["r²SCAN single point with electric field gradients, 2 runs (4 atoms): 16 s (5,324 k-points) and 27 s (10,976 k-points) on 16 vCPUs (AMD EPYC).", "r²SCAN single point (4 atoms, 2,704 k-points): 34 s on 4 vCPUs (AMD EPYC).", "Together these used 14 vCPU-minutes."]}}